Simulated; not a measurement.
{"formula": "SnGeO4", "space_group": "I4_1md", "property": "point defect", "of": {"defect": "Fe on Sn's site"}, "method": {"name": "r²SCAN supercell at one k-point, searched from several starting structures in PBEsol, corrected for its size, and set against HSE06's band edges", "program": "VASP 6.6.1, with our DFT code for the band edges and the permittivity, and pydefect 0.10.1 for the correction", "known_error": "Twenty-nine levels of Ti to Cu, nearly all in tetrahedral semiconductors, were 0.2 eV from measured ones on average, but both in gaps of over 3.5 eV were 0.8 too high; formation energies were 0.5 eV off for Schottky and Frenkel pairs, nearly all in halides, and a like calculation of neutral oxygen vacancies was 0.8 eV off."}, "notes": ["Charges from +2 to −4 were calculated, in a supercell of 96 atoms whose images lie 11.0 Å apart. There, at one mean-value k-point, away from Γ, VASP relaxed 34 defect structures with PBEsol, and then, with r²SCAN, the best at each charge that the defect held. A relaxation stops, often at its first step in the second functional, once it is predicted to gain under 4 meV more in the first or 8 meV in the second, and that gain is counted. One that runs out of steps may have up to 50 meV left. The size correction (after Kumagai and Oba) uses a static permittivity of 10.1 to 17.8 by axis.", "Only the nearest neighbours are listed, so longer bonds may be left out.", "The remaining notes are on the crystal's structure and ground state.", "The gap of an oxide of Zn, Cd, In or tetravalent Sn in r²SCAN is often half the real one."], "caution": "Some of these results are doubtful; see the notes after them.", "values": {"stable_charges": null, "transition_levels": null, "formation_energy_with_fermi_level_at_valence_band_top_eV": null, "formation_energy_with_fermi_level_in_mid_gap_eV": null}, "structure": {"cell": {"a": 6.506, "c": 6.074}, "sites": [["Sn", "4a", 0, 0, 0], ["Ge", "4a", 0, 0, 0.497], ["O", "8b", 0, 0.1902, 0.2671], ["O", "8b", 0, 0.1944, 0.7327]], "relaxed_in": "r²SCAN", "starting_structure": "a calculated one from the Alexandria database"}, "ground_state": {"method": "r²SCAN", "program": "our DFT code", "energy_above_hull_meV_per_atom": 50, "magnetic_order": "none"}, "notes_on_the_results": {"notes": ["The band edges are HSE06's, by our DFT code, 3.1 eV apart. Aligned by the mean electrostatic potential, HSE06's valence-band top lies 0.91 eV below r²SCAN's, and its conduction-band bottom 0.25 eV above r²SCAN's, whose gap is 1.90 eV with the supercell's settings. These values leave out spin–orbit coupling, which hardly changes the ground state's gap. Unless it is said below, a deep level stays put while those edges move, so its depth changes by that edge's shift.", "The defect's levels aren't settled, since at a charge of −2 a run didn't finish or didn't settle.", "The study goes on without counting those runs of the defect, so none of the numbers below is settled. That leaves no calculated state at a charge of −2, though one there may be stable. It may lie far lower, so any formation energy below may be far too high, and any charge beyond those that were calculated is a guess. As the Fermi level rises through the gap, the defect's charge goes from +1 to 0, then −1. (+1/0) lies 1.00 eV above the valence-band top and 2.06 eV below the conduction-band bottom. (0/−1) lies 1.89 eV above the valence-band top and 1.16 eV below the conduction-band bottom.", "At a charge of −1, with five unpaired electrons and 86% of the atoms' spin on one Fe, it has 6 O at 1.97 to 2.03 Å, where Sn had 6 O at 2.02 to 2.06 Å. At a charge of 0, with two unpaired electrons and 90% of the atoms' spin on one Fe, it has 6 O at 1.89 to 1.94 Å, where Sn had 6 O at 2.02 to 2.06 Å. At a charge of +1, with three unpaired electrons and 88% of the atoms' spin on one Fe, it has 6 O at 1.87 to 1.92 Å, where Sn had 6 O at 2.02 to 2.06 Å.", "Formation energy, not settled: 0.90 eV with the Fermi level in mid-gap (−0.10 eV at the valence-band top and −0.26 eV at the conduction-band bottom), under the conditions of growth that favour the defect most, with chemical potentials, counted from the elements at 0 K, of −2.57 eV for Fe and −3.41 eV for Sn, in equilibrium with O₂ gas at 1000 K and 1 bar, solid SnO₂ from the Materials Project and solid Fe₂O₃ from the Materials Project. Where the energy is below zero, the defect would form until it had moved the Fermi level. These energies put the crystal 50 meV per atom above its competing phases of other formulas, so it is taken as level with them, which narrows the chemical potentials' range or fixes them.", "At a charge of +1 the defect can capture an electron from the conduction-band bottom, which frees 2.06 eV. Its luminescence isn't settled, since its levels aren't, so these numbers are only for information. The atoms then move, by 1.1 amu^½ Å in mass-weighted distance, and give 0.62 eV to phonons, so the emission peaks at 1.43 eV. Of that relaxation, 0.32 eV is the correction for the cell's size, mostly for the ions' polarisation beyond it. The motion and its forces are only those within the cell. By the forces that set off that motion, the phonons' mean energy is 69 meV, and so the Huang–Rhys factor is 9.0. That makes the band 0.49 eV wide at half its height in the cold, and 0.52 eV at 300 K. The two states' parabolas cross 0.83 eV up, which is the classical barrier to capture without light. Any error in HSE06's gap passes into these energies.", "At a charge of −2 at least one starting structure didn't settle, or rearranged the whole cell, and is left out. Where Fe has a partly filled d or f shell, its levels are less sure, since r²SCAN misplaces such a shell. At a charge of +2 a state with two unpaired electrons lay lowest in PBEsol, but had some of its charge in a band. So the one that was kept, with no unpaired electrons, may be an excited state, and that charge more stable than it seems."]}, "run_times": {"this_property": ["Our DFT code, r²SCAN single point (12 atoms, 4×4×4 k-mesh): 8 s on 4 vCPUs (AMD EPYC).", "Our DFT code, HSE06 single point (12 atoms, 4×4×4 k-mesh): 16 s on 16 vCPUs (AMD EPYC).", "Our DFT code, r²SCAN single point with band energies (12 atoms, 192 k-points, bands at 4 k-points): 11 s on 4 vCPUs (AMD EPYC).", "Our DFT code, r²SCAN DFPT Γ-point phonons, permittivity and Born charges with their ground state (12 atoms, 5×5×5 k-mesh, further k-points of its own for the field's response): 35 s on 16 vCPUs (AMD EPYC).", "pydefect, finite-size charge corrections, 38 runs: 1 to 3 s each on 4 vCPUs, summing to 78 s.", "Its runs, timed or not, include those on the perfect crystal, and any on an element, but not those behind its hull of competing phases."]}}